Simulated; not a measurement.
{"formula": "Cs2CuNbSe4", "space_group": "Fddd", "property": "the gap and the moments in HISS, a hybrid with two range separations", "method": {"name": "a middle-range hybrid, starting from the crystal as relaxed in r²SCAN+rVV10", "program": "dft", "run_in": "HISS", "in_general": "HISS has exact exchange only at middle range (Lucero et al., 2012). Spin–orbit coupling and zero-point motion are left out. Allowing for those, in our tests it usually beat HSE06 in main-group semiconductors above 1.5 eV (tetrahedral ones mostly within 0.3), copper and silver halides, and wide-gap ionic crystals, though there it stays too narrow. Narrower gaps were too wide, and transition-metal oxides' by up to 3 eV. The DFT code gives the levels and the moments, and our own scripts find the band edges among them.", "caveats": ["The authors of HISS fitted its three parameters partly to the band gaps of a small set of solids, and this crystal may have been among them."]}, "notes": ["The DFT code calculated the crystal as relaxed in r²SCAN+rVV10, with no atom moved, in HISS, which has exact exchange only at middle range, on PBE: at most 36%, where two electrons are 0.8 Å apart, and none where they meet or are far apart."], "values": {"band_gap_by_HISS_in_eV": 2.84, "excess_of_the_least_direct_gap_over_the_band_gap_by_HISS_in_eV": 0.37}, "structure": {"origin_choice": 2, "cell": {"a": 5.773, "b": 14.454, "c": 25.259}, "sites": [["Cs", "16g", 0.125, 0.125, 0.4461], ["Cu", "8a", 0.125, 0.125, 0.125], ["Nb", "8b", 0.125, 0.125, 0.625], ["Se", "32h", 0.1219, 0.2796, 0.9295]], "relaxed_in": "r²SCAN+rVV10", "starting_structure": "a measured one from the Crystallography Open Database"}, "notes_on_the_results": {"notes": ["Band gap (HISS): 2.84 eV, indirect, from a point near k = (0.57, 0.08, 0.08) to Γ. The least direct gap is 3.21 eV, at a point near k = (0.47, 0, 0). r²SCAN+rVV10's own gap is 1.87 eV, and its least direct gap is 2.24 eV. Here k is in the reciprocal axes of the conventional cell."]}, "run_times": {"this_calculation": ["HISS single point with band energies (16 atoms, 24 k-points, bands at 2 k-points): 1.8 min on 32 vCPUs (AMD EPYC)."]}}